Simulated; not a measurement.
{"material": "amorphous Ta₆₅Al₂₇Ti₈ oxide", "nominal_atomic_percent": {"Al": 8.46, "O": 68.65, "Ta": 20.38, "Ti": 2.51}, "how_its_cells_were_made": "The learned potential PET-MAD-S 1.6 cooled 6 melts of about 100 atoms (starting temperature 3800 to 4400 K) at 84 to 98 K/ps, with its pressure corrected to DFT's, to 45% of their starting temperature, and then to 300 K in a few ps. VASP, in r²SCAN+rVV10 without spin, then relaxed each glass's atoms and volume at 0 K. Springs kept the hot anions from pairing. So fast a quench leaves more disorder than a real glass has, and the composition may really crystallise or unmix.", "cells": 6, "density": {"method": "The volume that VASP's r²SCAN+rVV10 gave after the learned potential's quench.", "known_error": "It was 4% from the measured density (root mean square) in 45 oxide glasses and dense films.", "g_per_cm3": 6.56}, "thermal_conductivity": {"method": "Calculated by the harmonic theory of Allen and Feldman, in r²SCAN+rVV10 without spin, by our plane-wave PAW DFT code. That relaxed each cell's atoms again at its volume, to 0.003 eV/Å, and found its force constants by perturbation theory, at 500 eV and Γ. They were interpolated to 4×4×4 wavevectors, with the long-ranged forces of the Born charges. A mode's diffusivity sums its couplings to the others by the heat flux, and we gave that sum's delta function a Gaussian's standard deviation of 1.2 meV, which is four spacings of the lower half of the modes. The modes have Bose–Einstein statistics, and the structure is frozen at every temperature. Anharmonicity, the long free paths of sound waves, any electrons' heat and a film's interfaces are left out.", "known_error": "It usually reads low, and it failed its check on films. For about 55 bulk oxide glasses at room temperature, it gave a median 0.8 of the measured value, and 0.65 to 1.1 for eight in ten. About a quarter of those were measured as diffusivities, which we multiplied by our own heat capacities. For 19 oxide and nitride films the median was 0.8 too, but that range was 0.5 to 1.6, and it predicted the changes between one laboratory's films no better than assuming none. In–Zn and In–Ga–Zn oxides read 0.45 to 0.75, and no oxide of Hf or Zr could be checked. Other temperatures are nearly unchecked, and the cold values can be much lower still, as Si₃N₄'s was at 100 K.", "numerical_tests": "In tests on three to fourteen oxide cells each, other k-points, a higher cutoff or HSE06 moved the value at 300 K by under 2%. Twice the atoms moved Al₂O₃'s by 2%, and SiO₂'s by −1 ± 8%. VASP's force constants, with our own sum, agreed within 3% in two cells.", "cautions": ["Some of these results are doubtful; see the notes after them."], "at_300_k_w_per_m_k": 0.723, "its_standard_error_over_the_cells": 0.02, "by_cell_at_300_k_w_per_m_k": {"1": 0.7, "2": 0.741, "3": 0.777, "4": 0.661, "5": 0.728, "6": 0.733}, "thermal_diffusivity_at_300_k_mm2_per_s": 0.319, "by_temperature_w_per_m_k": {"100 K": 0.35, "150 K": 0.486, "200 K": 0.588, "250 K": 0.665, "300 K": 0.723, "400 K": 0.801, "500 K": 0.847, "600 K": 0.876}, "notes_on_the_results": {"cautions": ["In cells 3 and 5, some interpolated modes away from Γ are imaginary, and are left out."]}}, "minimum_thermal_conductivity": {"method": "Cahill and Pohl's formula, for comparison, with the speeds of sound from Voigt's averages of VASP's r²SCAN+rVV10 elastic constants. For those a learned potential proposed how the ions follow a strain.", "known_error": "For about 75 oxides and nitrides, the value at 300 K was a median 1.0 times the measured one, and 0.7 to 1.6 for eight in ten. Such cells' Young's moduli average about a fifth under the measured ones, so the speeds are probably a tenth low.", "longitudinal_and_transverse_speeds_km_per_s": [4.53, 2.5], "at_300_k_w_per_m_k": 0.87, "at_high_temperature_w_per_m_k": 0.96}, "thermodynamics": {"method": "Our harmonic sums over the same r²SCAN+rVV10 modes of our DFT code, at constant volume.", "known_error": "They weren't checked against measurements. They leave out anharmonicity, expansion, the glass transition and the configurational entropy.", "heat_capacity_j_per_g_k": {"100 K": 0.139, "150 K": 0.21, "200 K": 0.267, "250 K": 0.312, "300 K": 0.346, "400 K": 0.392, "500 K": 0.42, "600 K": 0.438}, "vibrational_entropy_at_300_k_j_per_k_and_mole_of_atoms": 18.4, "zero_point_energy_mev_per_atom": 76.8}, "vibrations": {"method": "Our sums over the same harmonic r²SCAN+rVV10 modes and Allen–Feldman diffusivities of our DFT code, with the cells pooled. A participation ratio is 1 where all atoms share a mode's energy equally.", "known_error": "They weren't checked against measurements. In four cells of various glasses, VASP's wavenumbers agreed within about 5 cm⁻¹ (root mean square). So small a cell describes the lowest band poorly, and overstates a localised mode's participation ratio.", "columns": ["per cent of the modes", "their mean diffusivity in mm²/s", "per cent of the conductivity at 300 K", "their mean participation ratio at Γ", "per cent of the infrared intensity at Γ, by the Born charges of every cell"], "by_wavenumber_per_cm": {"0 to 100": [9.0, 0.53, 20.9, 0.22, 0.6], "100 to 200": [15.7, 0.337, 22.3, 0.33, 3.2], "200 to 300": [15.9, 0.321, 19.9, 0.41, 9.8], "300 to 400": [13.7, 0.291, 14.0, 0.37, 12.6], "400 to 500": [12.0, 0.223, 8.1, 0.3, 11.5], "500 to 600": [9.4, 0.197, 4.7, 0.23, 17.8], "600 to 700": [8.1, 0.247, 4.2, 0.22, 20.1], "700 to 800": [5.9, 0.291, 2.9, 0.21, 13.2], "800 to 900": [4.9, 0.326, 2.1, 0.2, 6.5], "900 to 1000": [4.4, 0.192, 0.9, 0.13, 4.0], "1000 to 1100": [0.9, 0.093, 0.1, 0.05, 0.7]}}, "dielectric_response": {"method": "Perturbation theory in r²SCAN+rVV10 by our DFT code, on a shifted 2×2×2 mesh, with the ions' part from the harmonic modes at Γ. One soft mode can dominate that part in a cell, so these are medians over every cell.", "known_error": "These weren't themselves checked against measurements. In 356 oxide cells both constants were a median 2% above those of a method in VASP, whose static constant erred by about 25% against measured oxides. That one was 1.6 to 1.8 times too high for five of nine films with much La or Zr, and only 0.4 to 0.6 of the four highest measured constants, those of Nb₂O₅, SrTa₂O₆, LaLuO₃ and a bismuth borate.", "electronic_dielectric_constant": 4.01, "static_dielectric_constant": 15.2, "mean_born_charges_e": {"Al": 3.23, "O": -2.32, "Ta": 5.85, "Ti": 4.83}}, "run_times": ["r²SCAN+rVV10 relaxation, perturbation theory with a field and Allen–Feldman sums in our DFT code, 6 runs (99 to 102 atoms): 435 to 561 s each on 16 vCPUs (AMD EPYC)."]}